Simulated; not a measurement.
{"formula": "K2SrZnBi2", "space_group": "Pmc2_1", "property": "relaxed structure and formation energy", "method": {"name": "r²SCAN+rVV10", "program": "our DFT code"}, "notes": ["A learned potential took the relaxation's first steps, and DFT finished it. No distortion of lower symmetry was looked for, except any that an order of spins or orbitals brings, so the crystal may be unstable against one.", "The hull is built from a list of measured and predicted phases of these elements, in the same method. Most of those were relaxed by a learned potential and then loosely by DFT, which in a few left the potential's cell as it was.", "Without spin–orbit coupling, which lowers free atoms of Tl, Pb, Bi and Po, the cohesive energy is too high.", "A label such as K1 counts that element's sites, in the structure's order.", "The formation energy is relative to bcc K, fcc Sr (ferromagnetic in r²SCAN+rVV10, unlike the real metal; the moments lower that metal by about 8 meV per Sr atom), hcp Zn and rhombohedral Bi.", "Our list of phases has no other structure of this formula, so none was compared."], "caution": "Some of these results are doubtful; see the notes after them.", "values": {"formation_energy_eV_per_atom": -0.624, "energy_above_hull_meV_per_atom": 8, "cohesive_energy_eV_per_atom": 2.39, "band_gap_eV": 0.0, "states_at_fermi_level_per_eV_per_atom": 0.004, "unenhanced_sommerfeld_coefficient_mJ_per_K2_per_mol_of_atoms": 0.009, "density_g_per_cm3": 5.38, "volume_Å3_per_atom": 33.37, "magnetic_order": "none", "formation_energy_with_spin_orbit_eV_per_atom": -0.612, "band_gap_with_spin_orbit_eV": 0.0, "states_at_fermi_level_with_spin_orbit_per_eV_per_atom": 0.006, "dimensions_of_bonding": 3, "is_polar": true, "nearest_neighbours_Å": {"Zn–Bi": 2.9, "K–Bi": 3.37, "Sr–Bi": 3.39}, "neighbours": {"K1": "4 Bi (1 at 3.37, 2 at 3.39 and 1 at 3.54 Å), 4 K (2 at 3.69 and 2 at 3.70 Å), 2 Sr at 3.99 and 4.05 Å and 2 Zn at 4.00 Å", "K2": "5 Bi (2 at 3.55, 1 at 3.77 and 2 at 4.11 Å), 6 K (2 at 3.69, 2 at 3.70 and 2 at 4.42 Å) and 2 Zn at 3.90 and 4.19 Å", "Sr": "6 Bi at 3.39 to 3.85 Å, 2 Zn at 3.40 Å and 2 K at 3.99 and 4.05 Å [2 more Zn at 4.04 Å]", "Zn": "4 Bi (2 at 2.90, 1 at 2.93 and 1 at 3.07 Å), 2 Sr at 3.40 Å and 3 K (1 at 3.90 and 2 at 4.00 Å)", "Bi1": "2 Zn at 2.90 Å (117° apart), 6 K (4 at 3.37 to 3.55 and 2 at 4.11 Å) and 2 Sr at 3.41 and 3.85 Å", "Bi2": "2 Zn at 2.93 and 3.07 Å (123° apart), 3 K (2 at 3.39 and 1 at 3.77 Å) and 4 Sr (2 at 3.39 and 2 at 3.46 Å)"}, "lowest_mixture_of_other_formulas": [{"formula": "K4ZnBi2", "space_group": "C222_1", "share_of_atoms": 0.583, "formation_energy_eV_per_atom": -0.469, "structure_is_from": "the Materials Project"}, {"formula": "Sr2ZnBi2", "space_group": "Ibam", "share_of_atoms": 0.417, "formation_energy_eV_per_atom": -0.861, "structure_is_by_analogy": true}], "energy_above_that_mixture_meV_per_atom": 8}, "structure": {"cell": {"a": 4.947, "b": 9.784, "c": 8.274}, "sites": [["K", "2a", 0, 0.156, 0], ["K", "2b", 0.5, 0.0794, 0.3199], ["Sr", "2a", 0, 0.4628, 0.3291], ["Zn", "2b", 0.5, 0.333, 0.6836], ["Bi", "2a", 0, 0.1966, 0.5954], ["Bi", "2b", 0.5, 0.3894, 0.049]], "relaxed_in": "r²SCAN+rVV10", "before_relaxation": {"source": "a calculated one, made by putting other elements into a structure from the Materials Project or the Crystallography Open Database and relaxing it with the learned potential PET-OMat", "space_group": "Pmc2_1", "cell": {"a": 5.024, "b": 9.958, "c": 8.532}, "sites": [["K", "2a", 0, 0.1556, 0], ["K", "2b", 0.5, 0.0955, 0.3317], ["Sr", "2a", 0, 0.4655, 0.3362], ["Zn", "2b", 0.5, 0.337, 0.6822], ["Bi", "2a", 0, 0.1989, 0.6038], ["Bi", "2b", 0.5, 0.3895, 0.0565]]}}, "notes_on_the_results": {"notes": ["The values with spin–orbit coupling rest on a further run, with no atom moved. All the others leave it out. In our tests on six compounds, our DFT code and VASP differed by 0.01 eV per atom on average in the coupling's effect on the formation energy. The coupling's change in the states at the Fermi level is only rough, above all near a band's edge, since its tetrahedra aren't corrected for the bands' curvature. The states vary steeply with energy near the Fermi level, so their average can be far from the density at that level itself.", "The states at the Fermi level are averaged over about 0.1 eV. The mesh of k-points doesn't resolve so few, so they and the Sommerfeld coefficient are only rough.", "No moments survive from a start with parallel spins.", "Any gap is under 0.05 eV, as the valence and conduction bands touch or nearly do.", "With spin–orbit coupling it has no gap, as the valence and conduction bands touch.", "Its bands, in r²SCAN+rVV10, touch or overlap only slightly, and that functional can close a real gap."], "on_the_method": {"known_error": "On compounds with a large volume per atom in our tests, it missed measured formation enthalpies by 0.06 eV per atom and volumes by 1.7% on average. Its competing phases and elements may have used any of our builds. Put on one zero, their energies agreed within 0.13 meV per atom in nine of ten, but about one magnetic run in fifty ended in another state."}}, "run_times": {"relaxation_and_ground_state": ["The learned potential PET-MAD, first guess at the structure, which DFT may not use (12 atoms): 12 s on 4 vCPUs (Intel Xeon).", "Our DFT code, r²SCAN+rVV10 single point, 2 runs (12 atoms): 25 s (90 k-points, light settings) and 30 s (24 k-points, spin-polarised) on 4 vCPUs (Intel Xeon).", "Our DFT code, r²SCAN+rVV10 single point, 2 runs (12 atoms): 6 s (90 k-points, spin-polarised, light settings) and 12 s (250 k-points) on 16 vCPUs (AMD EPYC).", "Our DFT code, r²SCAN+rVV10 relaxation (12 atoms, 108 k-points, 7 steps): 45 s on 16 vCPUs (Intel Xeon).", "Our DFT code, r²SCAN+rVV10 single point with band energies, 4 runs (12 atoms, 108 k-points): from 8 s (bands at 7 k-points) to 36 s (bands at 351 k-points) on 16 vCPUs, summing to 79 s.", "Our DFT code, r²SCAN+rVV10 single point with density of states (12 atoms, 54 k-points, 432-point k-mesh for the density of states): 44 s on 16 vCPUs (Intel Xeon).", "Our DFT code, r²SCAN+rVV10+SOC single point with density of states (12 atoms, 54 k-points, 432-point k-mesh for the density of states): 3.9 min on 16 vCPUs (Intel Xeon).", "Our DFT code, r²SCAN+rVV10+SOC single point with band energies, 2 runs (12 atoms, 54 k-points): 17 s (bands at 14 k-points) and 48 s (with a search for the band edges over many further k-points) on 16 vCPUs.", "Together these used 2.2 vCPU-hours."]}}